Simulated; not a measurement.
{"formula": "Pb6B10O21", "space_group": "P-1", "property": "point defect", "of": {"defect": "Cr on Pb's site", "site_is_one_of": [["Pb", "2i", 0.0344, 0.7608, 0.5898], ["Pb", "2i", 0.241, 0.2638, 0.064], ["Pb", "2i", 0.3438, 0.1433, 0.6986]]}, "method": {"name": "r²SCAN supercell at one k-point, searched from several starting structures in PBEsol, corrected for its size, and set against HSE06's band edges", "program": "VASP 6.6.1, with our DFT code for the band edges and the permittivity, and pydefect 0.10.1 for the correction", "known_error": "Twenty-nine levels of Ti to Cu, nearly all in tetrahedral semiconductors, were 0.2 eV from measured ones on average, but both in gaps of over 3.5 eV were 0.8 too high; formation energies were 0.5 eV off for Schottky and Frenkel pairs, nearly all in halides, and a like calculation of neutral oxygen vacancies was 0.8 eV off."}, "notes": ["The band edges are HSE06's, by our DFT code, 4.4 eV apart. Aligned by the mean electrostatic potential, HSE06's valence-band top lies 0.52 eV below r²SCAN's, and its conduction-band bottom 0.23 eV above r²SCAN's, whose gap is 3.62 eV with the supercell's settings. These values leave out spin–orbit coupling, which narrows the ground state's gap by 0.22 eV. Unless it is said below, a deep level stays put while those edges move, so its depth changes by that edge's shift.", "Only the nearest neighbours are listed, so longer bonds may be left out.", "The remaining notes are on the crystal's structure and ground state.", "The gap in r²SCAN is typically 20 to 30% too narrow, by our tests.", "With spin–orbit coupling a gap in r²SCAN is usually too narrow, so it needn't be nearer the real one than the gap without."], "caution": "Some of these results are doubtful; see the notes after them.", "structure": {"cell": {"a": 6.848, "b": 7.007, "c": 11.185, "alpha": 82.92, "beta": 78.3, "gamma": 61.16}, "sites": [["Pb", "2i", 0.0344, 0.7608, 0.5898], ["Pb", "2i", 0.241, 0.2638, 0.064], ["Pb", "2i", 0.3438, 0.1433, 0.6986], ["B", "2i", 0.1674, 0.5344, 0.2979], ["B", "2i", 0.2179, 0.869, 0.9451], ["B", "2i", 0.2768, 0.8255, 0.2415], ["B", "2i", 0.4444, 0.5672, 0.796], ["B", "2i", 0.4727, 0.3291, 0.4272], ["O", "1a", 0, 0, 0], ["O", "2i", 0.0312, 0.4816, 0.7112], ["O", "2i", 0.1135, 0.7674, 0.2938], ["O", "2i", 0.2328, 0.0375, 0.2379], ["O", "2i", 0.2455, 0.4286, 0.4179], ["O", "2i", 0.2604, 0.6828, 0.8919], ["O", "2i", 0.3519, 0.4227, 0.2002], ["O", "2i", 0.3717, 0.6641, 0.6739], ["O", "2i", 0.3737, 0.9359, 0.9455], ["O", "2i", 0.4475, 0.7778, 0.471], ["O", "2i", 0.4989, 0.6697, 0.2001]], "relaxed_in": "r²SCAN", "starting_structure": "a measured one from the Crystallography Open Database"}, "values": {"stable_charges": null, "transition_levels": null, "formation_energy_with_fermi_level_at_valence_band_top_eV": null, "formation_energy_with_fermi_level_in_mid_gap_eV": null}, "ground_state": {"method": "r²SCAN", "program": "our DFT code", "energy_above_hull_meV_per_atom": 1, "magnetic_order": "none"}, "notes_on_the_results": {"notes": ["Charges from +4 to −4 were calculated, in a supercell of 111 atoms whose images lie 11.9 Å apart. There, at one mean-value k-point, away from Γ, VASP relaxed 63 defect structures with PBEsol, and then, with r²SCAN, the best at each charge that the defect held. A relaxation stops, often at its first step in the second functional, once it is predicted to gain under 4 meV more in the first or 8 meV in the second, and that gain is counted. One that runs out of steps may have up to 50 meV left. The size correction (after Kumagai and Oba) uses a static permittivity taken as 10.6 to 19.3 by axis. In our DFT code's perturbation theory with r²SCAN a polar vibration is too near zero in frequency to fix the permittivity, and that vibration is taken as real and very soft.", "The defect's levels aren't settled, since at a charge of +4 a run didn't finish or didn't settle.", "The study goes on without counting those runs of the defect, so none of the numbers below is settled. That leaves no calculated state at a charge of +4, though one there may be stable. It may lie far lower, so any formation energy below may be far too high, and any charge beyond those that were calculated is a guess. As the Fermi level rises through the gap, the defect's charge goes from +2 to +1, then 0, then −2, then −3. (+2/+1) lies 0.67 eV above the valence-band top and 3.69 eV below the conduction-band bottom. (+1/0) lies 2.12 eV above the valence-band top and 2.24 eV below the conduction-band bottom. (0/−2) lies 3.90 eV above the valence-band top and 0.46 eV below the conduction-band bottom. It takes more than one electron at once, but there the charge −1 lies 0.02 eV higher, so near that a negative U isn't shown. (−2/−3) lies 4.10 eV above the valence-band top and 0.26 eV below the conduction-band bottom.", "At a charge of +2, with two unpaired electrons and 92% of the atoms' spin on one Cr, it has 4 O at 1.75 to 1.98 Å, where Pb had 3 O at 2.25 to 2.43 Å, and lies 0.7 Å off the site, and one O atom has moved 1.1 Å towards the defect's site. At a charge of +1, with three unpaired electrons and 97% of the atoms' spin on one Cr, it has 5 O at 1.86 to 2.24 Å, where Pb had 3 O at 2.25 to 2.43 Å, and lies 0.6 Å off the site, and one O atom has moved 1.0 Å towards the defect's site. At a charge of 0, with four unpaired electrons and 98% of the atoms' spin on one Cr, it has 3 O at 1.93 to 2.00 Å, where Pb had 3 O at 2.25 to 2.43 Å, and lies 1.2 Å off the site. At a charge of −2, with four unpaired electrons and 91% of the atoms' spin on one Cr, it has 3 O at 2.03 to 2.07 Å, where Pb had 3 O at 2.25 to 2.43 Å, and lies 1.0 Å off the site, and one Pb atom has moved 1.2 Å towards the defect's site. At a charge of −3, with five unpaired electrons and 89% of the atoms' spin on one Cr, it has 3 O at 2.04 to 2.06 Å, where Pb had 3 O at 2.25 to 2.43 Å, and lies 1.0 Å off the site, and one Pb atom has moved 1.2 Å towards the defect's site.", "Formation energy, not settled: 2.54 eV with the Fermi level in mid-gap (−0.25 eV at the valence-band top and 1.37 eV at the conduction-band bottom), under the conditions of growth that favour the defect most, with chemical potentials, counted from the elements at 0 K, of −2.28 eV for Cr and 0.00 eV for Pb, in equilibrium with elemental Pb, solid Pb₂B₂O₅ from the Materials Project, solid PbB₄O₇ from the Materials Project and solid PbCrO(BO₃) from the Materials Project. Where the energy is below zero, the defect would form until it had moved the Fermi level. These energies put the crystal 1 meV per atom above its competing phases of other formulas, which is within the functional's error, so it is taken as level with them, which narrows the chemical potentials' range or fixes them.", "At a charge of +1 the defect can capture an electron from the conduction-band bottom, which frees 2.24 eV. Its luminescence isn't settled, since its levels aren't, so these numbers are only for information. The atoms then move, by 16.5 amu^½ Å in mass-weighted distance, and give 1.77 eV to phonons, so the emission peaks at 0.47 eV. Of that relaxation, 0.34 eV is the correction for the cell's size, mostly for the ions' polarisation beyond it. The motion and its forces are only those within the cell. By the forces that set off that motion, the phonons' mean energy is 58 meV, and so the Huang–Rhys factor is 30. That makes the band 0.76 eV wide at half its height in the cold, and 0.84 eV at 300 K. The two states' parabolas cross 0.03 eV up, which is the classical barrier to capture without light. Any error in HSE06's gap passes into these energies.", "At a charge of +4, +2, +1, 0, −2 and −4 at least one starting structure didn't settle, or rearranged the whole cell, and is left out. It didn't settle on every site, so a lower one may have been missed. Where Cr has a partly filled d or f shell, its levels are less sure, since r²SCAN misplaces such a shell. The spin isn't settled, since with three unpaired electrons the charge of −3 lies only about 0.15 eV higher than with five. That near the conduction-band bottom, and at so high a charge, (−2/−3) may not lie in the gap at all, given the error of the correction for the cell's size."]}, "run_times": {"this_property": ["Our DFT code, r²SCAN single point (37 atoms, 24 k-points): 6 s on 16 vCPUs (AMD EPYC).", "Our DFT code, HSE06 single point with band energies (37 atoms, 18 k-points, bands at 3 k-points): 3.5 min on 16 vCPUs (AMD EPYC).", "Our DFT code, r²SCAN single point with band energies (37 atoms, 48 k-points, bands at 4 k-points): 16 s on 16 vCPUs (AMD EPYC).", "Our DFT code, r²SCAN DFPT Γ-point phonons, permittivity and Born charges with their ground state (37 atoms, 24 k-points, further k-points of its own for the field's response): 2.1 min on 16 vCPUs (Intel Xeon).", "pydefect, finite-size charge corrections, 59 runs: 1 to 4 s each on 4 vCPUs, summing to 2.6 min.", "Its runs, timed or not, include those on the perfect crystal, and any on an element, but not those behind its hull of competing phases."]}}